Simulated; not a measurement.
{"formula": "NbNi9Cu2", "space_group": "P4/mmm", "property": "orbital make-up of the electronic states", "method": {"name": "r²SCAN, with Löwdin's projections of the states", "program": "our DFT code", "known_error": "In our tests on 61 crystals, our DFT code and VASP agreed within 0.05 eV on a centre and 1 point on a share nine times in ten, but another choice of orbitals often changes a share by 10 to 60% of itself, and typically moves a centre by 0.1 eV, or by 0.3 for an early metal's d and 0.7 for a metal's p."}, "notes": ["Our DFT code projects the states on free atoms' orbitals, made orthogonal by Löwdin's method, and our own script averages over energy, so counts and shares are approximate.", "A shell's centre is the mean energy of the middle 80% of its filled states, over all its element's atoms, and its marks are the means around their 10% and 90% points. Its count includes its share of the bonds, so a formally empty shell has one too.", "Energies are from the Fermi level, and states are counted down to −12 eV, or −17 for Nb 4d. A shell may have gaps between its marks, so its centre is a mean and needn't be a level. Weight in a distant band can pull a mark far out, and the centre too.", "Densities of states are of both spins, and are converged to about 5%, except beside narrow peaks and in dips. Those at the Fermi level are averaged over about 0.1 eV, so beside a steep edge they take in its tail.", "The rest of the states lies in shells that aren't named, such as most elements' outer s, or in no orbital, as between the atoms. Most metals' empty p shells aren't projected on, so their neighbours' counts and shares take in part of that weight.", "The remaining notes are on the crystal's structure and ground state.", "r²SCAN can give a metal moments that are too large, or that the real one lacks, and can choose the wrong order."], "caution": "The crystal's structure or ground state is in some doubt; see the notes after the results.", "values": {"filled_shells": {"Nb 4d": {"electrons_per_atom": 4.4, "centre_eV": -3.54, "lower_mark_eV": -5.3, "upper_mark_eV": -1.2}, "Ni 3d": {"electrons_per_atom": 8.8, "centre_eV": -2.05, "lower_mark_eV": -4.0, "upper_mark_eV": -0.6}, "Cu 3d": {"electrons_per_atom": 9.7, "centre_eV": -2.92, "lower_mark_eV": -4.4, "upper_mark_eV": -1.1}}, "states_at_the_fermi_level_per_eV_per_atom": 0.73, "mean_states_per_eV_per_atom_in_ranges_from_the_fermi_level": {"−1.5 to 0 eV": 1.91, "−0.3 to 0 eV": 0.97, "0 to 0.3 eV": 0.79, "0 to 1.5 eV": 0.61}, "shares_at_the_fermi_level_percent": {"Ni 3d": 73, "Cu 3d": 6, "Nb 4d": 6, "the rest": 14}, "states_at_the_fermi_level_per_eV_per_atom_of_its_element": {"Nb 4d": 0.55, "Ni 3d": 0.71, "Cu 3d": 0.27}}, "structure": {"cell": {"a": 3.569, "c": 10.515}, "sites": [["Nb", "1a", 0, 0, 0], ["Ni", "1c", 0.5, 0.5, 0], ["Ni", "2e", 0, 0.5, 0.5], ["Ni", "2h", 0.5, 0.5, 0.3371], ["Ni", "4i", 0, 0.5, 0.1738], ["Cu", "2g", 0, 0, 0.3391]], "relaxed_in": "r²SCAN", "starting_structure": "a calculated one from the Alexandria database"}, "ground_state": {"method": "r²SCAN", "program": "our DFT code", "energy_above_hull_meV_per_atom": 40, "magnetic_order": "ferromagnetic", "kind_of_order_is_decided_in_this_method": false}, "notes_on_the_results": {"notes": ["Within 1.5 eV of the Fermi level the density of states, per eV and atom and averaged over about 0.1 eV, is highest (2.75) at −0.95 eV. Within 1.5 eV of the Fermi level it is lowest (0.36) at +0.60 eV.", "The remaining notes are on the crystal's structure and ground state.", "The magnetic order is undecided, since the lowest states are too close to rank with confidence."]}, "run_times": {"this_property": ["Our DFT code, r²SCAN single point with density of states (12 atoms, 400 k-points, 2,268-point k-mesh for the density of states, spin-polarised): 47 s on 16 vCPUs (AMD EPYC)."]}}